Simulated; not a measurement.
{"formula": "InGa3N4", "space_group": "P-43m", "property": "point defect", "of": {"defect": "Ga on In's site"}, "method": {"name": "DD-RSH-CAM supercell at one k-point, with the atoms held where r²SCAN left them after a search in PBEsol, and corrected for its size", "program": "VASP 6.6.1, with our DFT code for the band gap and the permittivities, and pydefect 0.10.1 for the correction", "known_error": "This sort of defect wasn't checked systematically, but donors' levels deeper than 0.1 eV were 0.4 eV from measured ones on average, and anion vacancies' 0.2 eV."}, "notes": ["An electron that might trap itself beside it wasn't sought. Only the nearest neighbours are listed, so longer bonds may be left out.", "The remaining notes are on the crystal's structure and ground state.", "The gap in r²SCAN is typically 20 to 30% too narrow, by our tests."], "structure": {"cell": {"a": 4.623}, "sites": [["In", "1a", 0, 0, 0], ["Ga", "3c", 0, 0.5, 0.5], ["N", "4e", 0.2645, 0.2645, 0.2645]], "relaxed_in": "r²SCAN", "starting_structure": "a calculated one from the Alexandria database"}, "values": {"host_band_gap_eV": 2.39, "stable_charges": [0], "transition_levels": []}, "ground_state": {"method": "r²SCAN", "program": "our DFT code", "energy_above_hull_meV_per_atom": 55, "magnetic_order": "none"}, "notes_on_the_results": {"notes": ["Charges from +2 to −2 were calculated, in a supercell of 72 atoms whose images lie 10.3 Å apart. There, at one mean-value k-point, away from Γ, VASP relaxed 17 defect structures with PBEsol, and then, with r²SCAN, the best at each charge that the defect held. A relaxation stops, often at its first step in the second functional, once it is predicted to gain under 4 meV more in the first or 8 meV in the second, and that gain is counted. One that runs out of steps may have up to 50 meV left. The size correction (after Kumagai and Oba) uses a static permittivity of 11.0.", "VASP then ran DD-RSH-CAM on one of the defect's structures and on the perfect cell, with the atoms held. Those are the states that were stable in r²SCAN or might become so, and the hybrid hasn't tested any other charge. The valence-band top is the perfect cell's highest level, moved by r²SCAN's step from its k-point to the true top, and the gap of 2.4 eV is DD-RSH-CAM's by our DFT code. DD-RSH-CAM's share of exact exchange falls from 100% at short range to 16% at long range, which is the inverse of the crystal's electronic permittivity, and is half way between at 0.3 Å.", "The defect is neutral at every Fermi level, with no level found in the gap. No positive state was found to be stable in the gap. No negative state was found to be stable in the gap.", "Counting from the valence-band top, the study from r²SCAN's energies, in HSE06's gap of 2.1 eV, has no level in the gap.", "At a charge of 0, it has 4 N at 1.96 Å, where In had 4 N at 2.12 Å."]}, "run_times": {"this_property": ["Our DFT code, r²SCAN DFPT permittivity and Born charges with their ground state (8 atoms, 256 k-points, further k-points of its own for the field's response): 35 s on 4 vCPUs (AMD EPYC).", "Our DFT code, RPA@r²SCAN dielectric matrix at one q-point with its ground state (8 atoms, 4 k-points, 887 empty bands, 150 eV screening cutoff): 12 s on 4 vCPUs (Intel Xeon).", "Our DFT code, DD-RSH-CAM single point (8 atoms, 128 k-points): 10 s on 16 vCPUs (AMD EPYC).", "Our DFT code, r²SCAN single point (8 atoms, 5×5×5 k-mesh): 5 s on 4 vCPUs (Intel Xeon Platinum 8375C).", "Our DFT code, HSE06 single point (8 atoms, 128 k-points): 11 s on 16 vCPUs (AMD EPYC).", "Our DFT code, r²SCAN single point with band energies (8 atoms, 256 k-points, bands at 4 k-points): 3 s on 4 vCPUs (Intel Xeon 6975P-C).", "Our DFT code, r²SCAN DFPT Γ-point phonons, permittivity and Born charges with their ground state (8 atoms, 256 k-points, further k-points of its own for the field's response): 55 s on 4 vCPUs (Intel Xeon 6975P-C).", "pydefect, finite-size charge corrections, 14 runs: 2 s each on 4 vCPUs (AMD EPYC), summing to 28 s.", "Its runs, timed or not, include those on the perfect crystal, and the semilocal search for the defect's structures."]}}